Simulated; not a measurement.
{"formula": "Mg12AgIn3", "space_group": "P4/mmm", "property": "orbital make-up of the electronic states", "method": {"name": "r²SCAN, with Löwdin's projections of the states", "program": "our DFT code", "known_error": "In our tests on 61 crystals, our DFT code and VASP agreed within 0.05 eV on a centre and 1 point on a share nine times in ten, but another choice of orbitals often changes a share by 10 to 60% of itself, and typically moves a centre by 0.1 eV, or by 0.3 for an early metal's d and 0.7 for a metal's p."}, "notes": ["Our DFT code projects the states on free atoms' orbitals, made orthogonal by Löwdin's method, and our own script averages over energy, so counts and shares are approximate.", "A shell's centre is the mean energy of the middle 80% of its filled states, over all its element's atoms, and its marks are the means around their 10% and 90% points. Its count includes its share of the bonds, so a formally empty shell has one too.", "Energies are from the Fermi level, and states are counted down to −12 eV, or −17 for In 5s and In 5p. A shell may have gaps between its marks, so its centre is a mean and needn't be a level. Weight in a distant band can pull a mark far out, and the centre too.", "Densities of states are of both spins, and are converged to about 5%, except beside narrow peaks and in dips. Those at the Fermi level are averaged over about 0.1 eV, so beside a steep edge they take in its tail.", "These states are calculated without spin–orbit coupling, which would split In 5p."], "caution": "Some of these results are doubtful; see the notes after them.", "structure": {"cell": {"a": 4.43, "c": 17.618}, "sites": [["Mg", "1a", 0, 0, 0], ["Mg", "1b", 0, 0, 0.5], ["Mg", "2g", 0, 0, 0.245], ["Mg", "4i", 0, 0.5, 0.1175], ["Mg", "4i", 0, 0.5, 0.3726], ["Ag", "1c", 0.5, 0.5, 0], ["In", "1d", 0.5, 0.5, 0.5], ["In", "2h", 0.5, 0.5, 0.2447]], "relaxed_in": "r²SCAN", "starting_structure": "a calculated one from the Alexandria database"}, "values": {"filled_shells": {"Ag 4d": {"electrons_per_atom": 9.9, "centre_eV": -5.23, "lower_mark_eV": -5.5, "upper_mark_eV": -4.7}, "In 5s": {"electrons_per_atom": 1.7, "centre_eV": -5.6, "lower_mark_eV": -7.7, "upper_mark_eV": -2.0}, "In 5p": {"electrons_per_atom": 3.6, "centre_eV": -2.5, "lower_mark_eV": -5.2, "upper_mark_eV": -0.5}}, "states_at_the_fermi_level_per_eV_per_atom": 0.36, "mean_states_per_eV_per_atom_in_ranges_from_the_fermi_level": {"−1.5 to 0 eV": 0.36, "−0.3 to 0 eV": 0.37, "0 to 0.3 eV": 0.35, "0 to 1.5 eV": 0.38}, "shares_at_the_fermi_level_percent": {"In 5p": 33, "In 5s": 3, "Ag 4d": 1, "the rest": 64}, "states_at_the_fermi_level_per_eV_per_atom_of_its_element": {"Ag 4d": 0.031, "In 5s": 0.053, "In 5p": 0.63}}, "ground_state": {"method": "r²SCAN", "program": "our DFT code", "energy_above_hull_meV_per_atom": 16, "magnetic_order": "none"}, "notes_on_the_results": {"notes": ["Within 1.5 eV of the Fermi level the density of states, per eV and atom and averaged over about 0.1 eV, is highest (0.41) at +1.30 eV. Within 1.5 eV of the Fermi level it is lowest (0.32) at −1.40 eV.", "The rest of the states lies in shells that aren't named, such as most elements' outer s, or in no orbital, as between the atoms. At the Fermi level it is so large that the named shells are a poor description. Most metals' empty p shells aren't projected on, so their neighbours' counts and shares take in part of that weight."]}, "run_times": {"this_property": ["Our DFT code, r²SCAN single point with density of states (16 atoms, 192 k-points, 900-point k-mesh for the density of states): 28 s on 16 vCPUs (AMD EPYC)."]}}